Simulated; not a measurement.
{"formula": "BaAg", "space_group": "Pnma", "property": "vacancy", "of": {"defect": "Ag vacancy", "charge": 0}, "method": {"name": "r²SCAN supercell, relaxed in a fixed cell", "program": "dft", "known_error": "In 25 pure metals the vacancy's energy was 0.3 eV from the measured one on average and up to 1.1 eV off; no alloy or metallic compound was checked, and of magnetic compounds only two oxides, whose O vacancies were 0.3 and 0.9 eV too high."}, "notes": ["It is in a supercell of 48 atoms that repeats every 11.0 Å.", "In the compound the chemical potential of Ag is at most its element's, and wherever it is lower, the vacancy costs less by as much."], "structure": {"cell": {"a": 8.749, "b": 4.976, "c": 6.641}, "sites": [["Ba", "4c", 0.1813, 0.25, 0.1308], ["Ag", "4c", 0.033, 0.25, 0.6129]], "relaxed_in": "r²SCAN", "starting_structure": "a measured one from the Crystallography Open Database"}, "values": {"formation_energy_with_its_atom_put_in_its_element_eV": 0.74, "the_same_with_no_atom_moved_eV": 0.79, "element_as": "fcc Ag (space group Fm-3m)", "change_of_net_moment_muB": 0.0}, "ground_state": {"method": "r²SCAN", "program": "dft", "energy_above_hull_meV_per_atom": 0, "magnetic_order": "none"}, "notes_on_the_results": {"notes": ["Relaxing moves the nearest atoms: 2 Ag by 0.15 Å outwards; 6 Ba by 0.02 Å inwards on average.", "A learned potential (PET-OMat) gave DFT its first guess, and found no other low minimum by pushing the atoms around this vacancy."]}, "run_times": {"this_property": ["The learned potential PET-OMat, relaxations of a supercell with a vacancy (47 atoms, 1 defect position): 20 s on 16 vCPUs (Intel Xeon).", "r²SCAN relaxation in a fixed cell, 2 runs (8 k-points, 3 steps): 32 s (47 atoms) and 37 s (48 atoms) on 16 vCPUs (AMD EPYC).", "r²SCAN single point, 5 runs: from 11 s (8 atoms, 576 k-points) to 5.6 min (47 atoms, 8 k-points, spin-polarised) on 16 vCPUs (AMD EPYC), summing to 14 min.", "r²SCAN single point (8 atoms, 48 k-points): 8 s on 4 vCPUs (AMD EPYC).", "Together these used 4.3 vCPU-hours.", "Its runs, timed or not, include those on the perfect crystal, but not any shared ones behind its element's energy."]}}